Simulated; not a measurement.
{"material": "Ni(001) on PbWO₄(101) (scheelite structure)", "family": "metal films on oxides and halides", "design": {"metal": "Ni(001)", "substrate": "PbWO4(101)"}, "interface": "Ni(001) on PbWO₄(101) (scheelite structure)", "metal_structure": "fcc", "model": "A clean film on a clean face, at 0 K. It is strained to a common cell with at least six of its atoms to a layer, and never to a smaller one or a multiple of that, even where the two lattices match, so it usually meets the face at many different sites. The work of adhesion is the work to part them, or twice the metal's surface energy if that is less. The contact angle follows from it by the Young–Dupré equation.", "method": "r²SCAN+rVV10 with PAW at 450 eV, in the DFT code. The learned potential PET-MAD searched for the face's reconstruction and the film's placing, and DFT relaxed the lowest that it found, with the ceramic's lower half held and the film's outer layers rigid. There is no dipole correction. Each material's crystal and surface energy, and an insulator's band edges, were calculated once beforehand, and aren't among this design's timed runs.", "check_against_measurements": {"summary": "The work of adhesion was compared with published wetting, mostly read at second hand (Harding 1970, Ogino 1973, Li 1992, Gladkikh 2015, and others). Nearly all is of liquid drops, whose works were divided by 0.78, the median ratio of the liquids' measured tensions to the calculated surface energies. On 46 pairs, changes were 0.73 J/m² off, against 0.84 for predicting none, but changes of substrate alone were no better than predicting none, and Fe, Co and Ni on silica came out about 1 J/m² too low. So the least change is supported only for a change of metal. A single contact angle, fitted to all pairs, does better, at 0.60. Pairs that reacted in the laboratory were left out, though some are allowed here, such as Ti on MgO. The angle was not scored, and the height and the barrier are unchecked. Three pairs that were found later, on Y₂O₃ and BaTiO₃, were missed by 0.4 to 0.6 J/m², and leave those figures nearly as they are. Only 16 of the listed crystals were compared, so the rest are unchecked, as are films of Sb, Bi and compounds.", "properties": {"work of adhesion": {"bar": "missed, with an error in a change of 0.73 J/m² where at most 0.45 was allowed, and 73% of signs right where 80% were needed", "least_change_taken_as_resolved": "0.8 J/m²"}}, "failed": {"a work of adhesion's change between two substrates": "an error in a change of 0.68 J/m², against a bar of 0.45 and 0.60 for predicting no change"}}, "warnings": ["The pair was screened for reactions by a potential with no spin, which can miss this metal's.", "There is no Hubbard U, and no spin unless the metal is a magnet, so electrons that pass to the oxide's cations are poorly described.", "There is no spin–orbit coupling, which weakens the bonds of metallic bismuth, and lowers the conduction edge of a compound of lead or bismuth."], "work_of_adhesion_J_per_m2": 1.02, "work_to_part_J_per_m2": 1.02, "work_to_part_before_sides_relax_J_per_m2": 1.38, "work_to_part_by_PET_MAD_J_per_m2": 0.72, "given_back_as_sides_relax_J_per_m2": {"film": 0.14, "ceramic": 0.23}, "contact_angle_degrees": 131, "metal_surface_energy_J_per_m2": 2.91, "ceramic_surface_energy_mean_of_both_faces_J_per_m2": 0.5, "first_layer_above_highest_ceramic_atom_angstrom": 1.94, "first_layer_to_nearest_ceramic_atom": {"Ni–Pb": {"least_angstrom": 2.61, "mean_angstrom": 3.2, "film_atoms": 6, "film_atoms_near_the_least": 2, "near_means_within_angstrom": 0.35}, "Ni–O": {"least_angstrom": 1.98, "mean_angstrom": 2.72, "film_atoms": 6, "film_atoms_near_the_least": 2, "near_means_within_angstrom": 0.35}, "Ni–W": {"least_angstrom": 3.21, "mean_angstrom": 4.0, "film_atoms": 6, "film_atoms_near_the_least": 2, "near_means_within_angstrom": 0.35}}, "in_the_top_angstrom_of_a_cell_of_the_bare_face": "3 O and 1 Pb", "area_angstrom2": 35.8, "film_principal_strains": [0.0384, -0.0445], "angle_as_laid_between_film_shortest_in_plane_bond_and_face_shortest_repeat_degrees": 25.7, "k_mesh": [5, 4, 1], "electron_barrier_with_HSE06_edges_eV": 1.78, "ceramic_HSE06_gap_on_its_mesh_eV": 4.36, "barrier_range_over_the_middle_atoms_eV": 0.3, "barrier_definition": "The bulk's HSE06 conduction edge, lined up on the electrostatic potential at the slab's middle atoms, less the slab's r²SCAN+rVV10 Fermi level. The range is the span of those atoms' line-ups. That span is between single sites of a thin, relaxed slab, and isn't the mean's error. In 173 test designs the innermost atoms alone moved the mean by at most about 0.25 eV.", "bulk_HSE06_and_r2SCAN_edges_seconds_on_16_CPUs": 376, "crystals": ["PbWO₄ is indexed in I41/a, with a = 5.452 Å, c = 11.933 Å, as DFT relaxed it. It started from the Crystallography Open Database's entry 9009813, which PET-MAD relaxed first."], "structure_relaxed_by_PET_MAD": {"cell_angstrom": [[2.092, 5.035, 0.0], [-7.104, 0.0, 0.0], [0.0, 0.0, 26.862]], "elements": ["Pb", "O", "O", "O", "W", "O", "O", "W", "O", "O", "O", "Pb", "Pb", "O", "O", "O", "W", "O", "O", "W", "O", "O", "O", "Pb", "Ni", "Ni", "Ni", "Ni", "Ni", "Ni", "Ni", "Ni", "Ni", "Ni", "Ni", "Ni", "Ni", "Ni", "Ni", "Ni", "Ni", "Ni", "Ni", "Ni", "Ni", "Ni", "Ni", "Ni"], "positions_angstrom": [[-4.394, 4.64, 5.634], [0.214, 3.898, 5.5], [-2.516, 3.131, 6.036], [-4.438, 0.892, 6.412], [-0.858, 3.158, 6.676], [-0.282, 1.444, 6.914], [-4.953, 3.486, 7.589], [-4.372, 1.792, 7.921], [-0.746, 4.036, 8.24], [-2.745, 1.899, 8.644], [-5.393, 0.873, 9.067], [-0.826, 0.343, 9.182], [-2.218, 3.883, 10.384], [-4.754, 3.372, 10.549], [-0.31, 2.169, 11.025], [-2.201, -0.001, 11.585], [-5.755, 2.382, 11.662], [-5.053, 0.752, 11.932], [-2.758, 2.643, 12.637], [-2.28, 0.975, 13.064], [1.33, 3.16, 13.255], [-0.746, 1.022, 14.015], [-3.427, 0.275, 14.263], [-3.813, 4.451, 13.994], [-5.859, 5.968, 15.999], [-3.688, 8.371, 16.204], [-8.288, 5.894, 16.078], [-6.066, 8.405, 16.218], [-10.633, 5.901, 16.281], [-8.426, 8.366, 16.288], [-4.822, 7.14, 17.891], [-4.678, 4.631, 17.892], [-7.168, 7.095, 17.868], [-7.009, 4.656, 17.844], [-9.534, 7.13, 17.926], [-9.373, 4.625, 17.908], [-5.913, 5.881, 19.629], [-3.683, 8.398, 19.629], [-8.281, 5.881, 19.629], [-6.051, 8.398, 19.629], [-10.649, 5.881, 19.629], [-8.419, 8.398, 19.629], [-4.798, 7.139, 21.362], [-4.661, 4.622, 21.362], [-7.166, 7.139, 21.362], [-7.028, 4.622, 21.362], [-9.534, 7.139, 21.362], [-9.396, 4.622, 21.362]]}, "structure_relaxed_by_DFT": {"cell_angstrom": [[2.092, 5.035, 0.0], [-7.104, 0.0, 0.0], [0.0, 0.0, 26.862]], "elements": ["Pb", "O", "O", "O", "W", "O", "O", "W", "O", "O", "O", "Pb", "Pb", "O", "O", "O", "W", "O", "O", "W", "O", "O", "O", "Pb", "Ni", "Ni", "Ni", "Ni", "Ni", "Ni", "Ni", "Ni", "Ni", "Ni", "Ni", "Ni", "Ni", "Ni", "Ni", "Ni", "Ni", "Ni", "Ni", "Ni", "Ni", "Ni", "Ni", "Ni"], "positions_angstrom": [[-4.394, 4.64, 5.634], [0.214, 3.898, 5.5], [-2.516, 3.131, 6.036], [-4.438, 0.892, 6.412], [-0.858, 3.158, 6.676], [-0.282, 1.444, 6.914], [-4.953, 3.486, 7.589], [-4.372, 1.792, 7.921], [-0.746, 4.036, 8.24], [-2.745, 1.899, 8.644], [-5.393, 0.873, 9.067], [-0.826, 0.343, 9.182], [-2.211, 3.854, 10.402], [-4.769, 3.408, 10.53], [-0.302, 2.124, 10.998], [-2.2, -0.058, 11.5], [-5.749, 2.381, 11.63], [-4.971, 0.784, 11.88], [-2.759, 2.587, 12.599], [-2.286, 0.908, 12.995], [1.303, 3.135, 13.227], [-0.741, 0.968, 13.906], [-3.392, 0.159, 14.204], [-3.784, 4.442, 13.932], [-5.876, 5.971, 15.934], [-3.694, 8.371, 16.18], [-8.33, 5.963, 16.032], [-6.085, 8.406, 16.173], [-10.661, 5.882, 16.281], [-8.445, 8.405, 16.285], [-4.83, 7.159, 17.865], [-4.698, 4.631, 17.882], [-7.17, 7.116, 17.848], [-7.026, 4.669, 17.802], [-9.541, 7.13, 17.91], [-9.381, 4.644, 17.884], [-5.925, 5.892, 19.636], [-3.694, 8.41, 19.636], [-8.292, 5.892, 19.636], [-6.062, 8.41, 19.636], [-10.66, 5.892, 19.636], [-8.43, 8.41, 19.636], [-4.81, 7.151, 21.369], [-4.672, 4.634, 21.369], [-7.177, 7.151, 21.369], [-7.04, 4.634, 21.369], [-9.545, 7.151, 21.369], [-9.408, 4.634, 21.369]]}, "run_times": ["search of a film's placings with PET-MAD (48 atoms): 69 s on 16 vCPUs (AMD EPYC).", "r²SCAN+rVV10 relaxation of a slab, 5 runs (24 to 48 atoms): 63 to 358 s each on 16 vCPUs (AMD EPYC, Intel Xeon).", "r²SCAN+rVV10 levels of a slab (48 atoms): 85 s on 16 vCPUs (AMD EPYC)."]}